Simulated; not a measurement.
{"formula": "Ba3GeN", "space_group": "C2/m", "property": "orbital make-up of the electronic states", "method": {"name": "r²SCAN+rVV10, with Löwdin's projections of the states", "program": "our DFT code", "known_error": "In our tests on 61 crystals, our DFT code and VASP agreed within 0.05 eV on a centre and 1 point on a share nine times in ten, but another choice of orbitals often changes a share by 10 to 60% of itself, and typically moves a centre by 0.1 eV, or by 0.3 for an early metal's d and 0.7 for a metal's p."}, "notes": ["Our DFT code projects the states on free atoms' orbitals, made orthogonal by Löwdin's method, and our own script averages over energy, so counts and shares are approximate.", "A shell's centre is the mean energy of the middle 80% of its filled states, over all its element's atoms, and its marks are the means around their 10% and 90% points. Its count includes its share of the bonds, so a formally empty shell has one too.", "What a shell has below the lowest energy that is counted, as in the 2s bands of N, O and F, is left out, so its count can be short.", "Energies are from the valence-band top, and states are counted down to −12 eV, or −17 for Ba 5p and Ge 4s. A shell may have gaps between its marks, so its centre is a mean and needn't be a level. Weight in a distant band can pull a mark far out, and the centre too.", "The shares of the highest filled and the lowest empty state are means over any states that are degenerate with them. Those within 0.3 eV can differ, since a flatter band nearby can outweigh that state.", "The rest of the states lies in shells that aren't named, such as most elements' outer s, or in no orbital, as between the atoms. At the lowest empty state it is so large that the named shells are a poor description. Most metals' empty p shells aren't projected on, so their neighbours' counts and shares take in part of that weight.", "The empty d shell of Ba is projected on for the shares, and not for the counts.", "The d shell of Ba is wide enough to take in part of the neighbours' states, so its weight in the filled states can be too high.", "These states are calculated without spin–orbit coupling, which would split Ba 5p."], "caution": "The crystal's structure or ground state is in some doubt; see the notes after the results.", "values": {"filled_shells": {"Ba 5p": {"electrons_per_atom": 5.9, "centre_eV": -13.9, "lower_mark_eV": -14.8, "upper_mark_eV": -13.0}, "Ge 4s": {"electrons_per_atom": 1.7, "centre_eV": -7.54, "lower_mark_eV": -9.0, "upper_mark_eV": -6.0}, "Ge 4p": {"electrons_per_atom": 3.8, "centre_eV": -1.32, "lower_mark_eV": -3.1, "upper_mark_eV": -0.4}, "N 2p": {"electrons_per_atom": 4.7, "centre_eV": -1.99, "lower_mark_eV": -2.5, "upper_mark_eV": -1.4}}, "shares_within_0.3_eV_of_the_valence_band_top_percent": {"Ba 5d": 45, "Ge 4p": 43, "N 2p": 4, "the rest": 7}, "shares_within_0.3_eV_of_the_conduction_band_bottom_percent": {"Ba 5d": 62, "Ge 4p": 6, "N 2p": 5, "Ge 4s": 4, "the rest": 24}, "shares_of_the_highest_filled_state_percent": {"Ge 4p": 54, "Ba 5d": 37, "N 2p": 2, "the rest": 6}, "shares_of_the_lowest_empty_state_percent": {"Ba 5d": 31, "Ge 4p": 13, "Ge 4s": 9, "N 2p": 2, "the rest": 45}}, "structure": {"cell": {"a": 7.248, "b": 12.422, "c": 7.729, "beta": 108.89}, "sites": [["Ba", "4i", 0.0616, 0, 0.7952], ["Ba", "8j", 0.1486, 0.2943, 0.7689], ["Ge", "4i", 0.3669, 0, 0.5761], ["N", "4g", 0, 0.1686, 0]], "relaxed_in": "r²SCAN+rVV10", "starting_structure": "a calculated one from the Alexandria database"}, "ground_state": {"method": "r²SCAN+rVV10", "program": "our DFT code", "energy_above_hull_meV_per_atom": 72, "magnetic_order": "none"}, "notes_on_the_results": {"notes": ["The highest energy at which Ba 5p holds most of the states is −13.29 eV, and the next band begins 1.35 eV above that.", "The remaining notes are on the crystal's structure and ground state.", "In r²SCAN+rVV10, a gap as narrow as this crystal's is often half the real one, or less."]}, "run_times": {"this_property": ["Our DFT code, r²SCAN+rVV10 single point with density of states, 2 runs (10 atoms, 100 k-points, 648-point k-mesh for the density of states): 26 to 30 s each on 16 vCPUs (AMD EPYC).", "Of these, the runs added for the analysis of the shells (methods run: r²SCAN+rVV10) used 6.9 vCPU-minutes.", "Of these, the runs added for the analysis of the band edges (methods run: r²SCAN+rVV10) used 8.0 vCPU-minutes.", "A calculation may also rest on runs that weren't added for it."]}}